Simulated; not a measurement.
{"formula": "LiSn2As2", "space_group": "R-3m", "property": "sound speeds, the Debye temperature, and rough estimates of the thermal conductivity", "method": {"name": "Christoffel's equation for sound, starting from the crystal as relaxed in PBE", "program": "dft", "run_in": "PBE", "by_quantity": ["Debye temperature, longitudinal speed of sound, transverse speed of sound: PBE, from the elastic constants"], "in_general": "The elastic constants, from strained cells in the ground state's own method, give the speeds and the Debye temperature. Cahill's model gives the conductivity of a glass, and Slack's formula a rough one for the crystal, with no scattering calculated and the anharmonicity guessed from Poisson's ratio. In our test on 51 measured crystals, with r²SCAN's elastic constants, Slack's was typically off by a factor of 2.6, either way. The ground state's own program gives the stresses. Our own scripts fit the elastic constants to them, and apply the published formulas.", "caveats": ["PBE has no long-range dispersion forces, so any speed that rests on contacts between neutral layers, chains or molecules is unsure.", "The real crystal has Sn in place of some of this Li. This is the ideal LiSn₂As₂."]}, "notes": ["PBE has no long-range dispersion forces, so any speed that rests on contacts between neutral layers, chains or molecules is unsure."], "structure": {"cell": {"a": 4.044, "c": 25.561}, "sites": [["Li", "3a", 0, 0, 0], ["Sn", "6c", 0, 0, 0.2152], ["As", "6c", 0, 0, 0.3963]], "relaxed_in": "PBE", "starting_structure": "a calculated one, made by putting other elements into a structure from the Materials Project or the Crystallography Open Database and relaxing it with the learned potential PET-OMat"}, "values": {"longitudinal_sound_speed_of_a_polycrystal_in_km/s": 3.25, "shear_sound_speed_of_a_polycrystal_in_km/s": 1.75, "Debye_mean_of_the_sound_speeds_in_km/s": 1.87, "highest_sound_speed_in_any_direction_in_km/s": 3.94, "lowest_sound_speed_in_any_direction_in_km/s": 1.29, "acoustic_impedance_of_a_polycrystal_in_MRayl": 17.6, "Debye_temperature_from_the_elastic_constants_in_K": 193, "least_lattice_thermal_conductivity_at_300_K_by_Cahill's_model_in_W/(m_K)": 0.43, "lattice_thermal_conductivity_at_300_K_by_Slack's_formula_in_W/(m_K)": null}, "notes_on_the_results": {"notes": ["Sound, from the elastic constants by the DFT code's PBE: in a polycrystal 3.25 km/s lengthwise and 1.75 in shear, from a bulk modulus of 35.1 GPa, a shear modulus of 16.5 GPa and a density of 5.42 g/cm³. Its acoustic impedance is 17.6 MRayl.", "The three waves' speeds in km/s are 3.93, 2.25 and 1.29 along a; 2.76, 1.35 and 1.35 along c. Over all directions they range from 1.29 to 3.94.", "Debye temperature: 193 K, from a mean speed of 1.87 km/s, which is over the single crystal's directions and weights the slowest waves most.", "Cahill's model gives 0.43 W/(m K) at 300 K for the conductivity that its lattice would have as a glass, which is roughly the least that it could have.", "In PBE it is a metal, whose electrons carry and scatter heat, so Slack's estimate is left out."]}, "run_times": {"this_calculation": ["PBE relaxation in a fixed cell for the elastic constants, 4 runs (5 atoms, 17×17×17 k-mesh): from 66 s (5 steps) to 4.0 min (6 steps) on 16 vCPUs, summing to 8.3 min."]}}